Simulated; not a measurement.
{"formula": "CaFe4As3", "space_group": "Pnma", "property": "optical response and colour of a metal", "method": {"name": "r²SCAN", "program": "dft", "known_error": "In our tests on 21 metals, its reflectance near 633 nm missed the measured one by 4 percentage points in the median, but by 19 to 28 in copper, TiN and AuAl₂, and in an earlier test by 38 in VN."}, "notes": ["The spectrum is that of independent particles, without local fields or spin–orbit coupling. The free electrons' damping isn't calculated, but taken as 0.1 eV. The transitions between bands are smeared by 0.1 eV, and their lifetimes, which would smooth peaks and dips, are left out.", "A reflectance is a flat surface's at normal incidence, and the colour is that of its mirror reflection in daylight. They and ε are means over polarisations. The film is free-standing and has that mean ε, and the sunlight is AM1.5G. The sphere is far smaller than the wavelength, and a value for a range is a mean over photon energy.", "These are the figures of the magnetic order that is given, and can change much with that order. The plasma energy and colour can be far off if the moments are false.", "The lowest plasmon is taken as the first energy at which ε₁ rises through zero with an ε₂ under 2, or under 5 if that zero is sharp. The strongest peak of energy loss can lie far higher. Over 8 eV ε₁ often grazes zero, so the plasmon can be many eV wide, and another zero could have counted. Its energy hasn't been tested against measurement.", "The remaining notes are on the crystal's structure and ground state.", "r²SCAN puts the magnetic metals Cr, Fe and Co too low in energy beside many of their compounds, so one that has been made can seem unstable, most of all where that element is among its competing phases.", "In square sheets of Fe in tetrahedra, r²SCAN gives moments that are too large, and often a gap. Real crystals with such sheets are mostly metals, with smaller moments or, as in FeSe and LiFeAs, no magnetic order.", "r²SCAN can give a metal moments that are too large, or that the real one lacks, and can choose the wrong order."], "structure": {"cell": {"a": 11.844, "b": 3.875, "c": 11.566}, "sites": [["Ca", "4c", 0.1538, 0.25, 0.0766], ["Fe", "4c", 0.1949, 0.25, 0.7927], ["Fe", "4c", 0.1781, 0.25, 0.383], ["Fe", "4c", 0.4368, 0.25, 0.9741], ["Fe", "4c", 0.4739, 0.25, 0.1884], ["As", "4c", 0.1422, 0.25, 0.5921], ["As", "4c", 0.3981, 0.25, 0.7639], ["As", "4c", 0.39, 0.25, 0.3837]], "relaxed_in": "r²SCAN", "starting_structure": "a measured one from the Crystallography Open Database"}, "values": {"unscreened_plasma_energy_of_free_electrons_eV": 1.69, "least_unscreened_plasma_energy_over_polarisations_eV": 1.15, "polarisation_of_plasmon_and_onset": "along b", "lowest_plasmon_eV": 17.39, "interband_onset_eV": null, "reflectance_percent": {"450 nm": 38, "550 nm": 45, "633 nm": 48, "650 nm": 49}, "permittivity_at_633_nm": {"ε1": 0.44, "ε2": 15}, "interband_ε2": {"0.5 eV": 41, "0.75 eV": 35, "1 eV": 29, "1.25 eV": 26, "1.5 eV": 22, "2 eV": 14, "3 eV": 9.1, "5 eV": 8.1}, "colour_CIELAB": {"L*": 73, "a*": 0, "b*": 7, "C*": 7}, "sunlight_absorbed_by_an_opaque_piece_percent": 50, "daylight_through_a_10_nm_film_percent": 34, "width_of_hyperbolic_range_eV": 0.0, "absorption_of_a_small_sphere_in_water_um2_per_um3": {"400 to 700 nm": 19, "700 to 1350 nm": 5.7}, "mean_interband_ε2_from_800_to_2500_nm": 30}, "ground_state": {"method": "r²SCAN", "program": "dft", "energy_above_hull_meV_per_atom": 5, "magnetic_order": "antiferromagnetic"}, "notes_on_the_results": {"notes": ["The free electrons' plasma energy is 1.69 eV (1.4 along a, 2.3 along b and 1.1 along c). The plasmon is given for light polarised along b, where the crystal conducts best. That polarisation's ε₁ first rises through zero at 0.51 eV, but with an ε₂ of 38 that is too damped to count as a plasmon. The lowest zero that is sharp, or has little loss, is the plasmon at 17.39 eV.", "For light polarised along b, the ε₂ of the transitions between bands is already over 1 at 0.3 eV, the lowest energy that is looked at, so no onset is given. A clear window, in which it stays under 1 just above the plasmon, is looked for only where the plasmon lies under 5 eV.", "At 633 nm, by axis, ε is −0.52 + 14i along a, 0.29 + 14i along b and 1.6 + 17i along c.", "The absorption of a small sphere of it in water has no strong, clear peak between 0.5 and 5 eV, but rises to 50 μm² per μm³ by 5 eV. The sphere's plasmon needs ε₁ near −3.5 and a small ε₂.", "From 5.38 eV to 6.89 eV, ε₁ is negative for one polarisation and positive for another, and that is the widest of several such stretches. But to count as hyperbolic it has to be larger in size than ε₂ in both, and no such range is 0.05 eV wide. Within that stretch it comes nearest at 6.55 eV, where ε is 0.60 + 6.5i along a, 0.44 + 6.2i along b and −0.65 + 7.0i along c."]}, "run_times": {"this_property": ["r²SCAN single point with independent-particle optics (32 atoms, 162 k-points, 497 bands, k·p interpolation between the k-points, spin-polarised): 10 min on 16 vCPUs (AMD EPYC)."]}}